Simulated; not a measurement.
{"formula": "C12H14N2O2S", "space_group": "P2_1", "property": "effective masses", "method": {"name": "r²SCAN+rVV10 without spin–orbit coupling or phonons, as the bare bands' conductivity masses, averaged over each edge's carriers at 300 K", "program": "The DFT code and BoltzTraP2 26.3.1"}, "notes": ["A carrier's mass is the harmonic mean over directions.", "The distance to the next band is the least at one k-point, among the states within 0.1 eV of the edge.", "Values are capped at 50 mₑ. A heavier mass is only rough, and the interpolation's noise can make it far too light.", "Coordinates of k are in the reciprocal axes of the conventional cell.", "The remaining notes are on the crystal's structure and ground state.", "In a crystal of molecules, the gap in r²SCAN+rVV10 was typically 35 to 45% narrower than by G₀W₀ in our tests."], "caution": "Some of these results are doubtful; see the notes after them.", "values": {"electron_mass_mₑ": 2.4, "electron_masses_by_direction_mₑ": {"along b": 0.85, "along a": 9.5, "along c": "over 50"}, "electron_density_of_states_mass_mₑ": 3.1, "effective_density_of_conduction_states_at_300_K_per_cm3": 1.4e+20, "conduction_bottom_at": "zone-boundary point k = (0.5, 0, 0)", "distance_to_the_next_conduction_band_eV": 0.32, "hole_mass_mₑ": 13, "hole_masses_by_direction_mₑ": {"along a": 4.8, "along b": 37, "along c": "over 50"}, "hole_density_of_states_mass_mₑ": 14, "effective_density_of_valence_states_at_300_K_per_cm3": 1.3e+21, "valence_top_at": "zone-boundary point k = (0, 0.5, 0)", "distance_to_the_next_valence_band_eV": 0.0}, "structure": {"cell": {"a": 6.531, "b": 4.697, "c": 17.979, "beta": 91.39}, "sites": [["C", "2a", 0.0344, 0.0068, 0.4021], ["C", "2a", 0.0601, 0.795, 0.349], ["C", "2a", 0.0842, 0.6528, 0.1295], ["C", "2a", 0.1527, 0.5, 0.0601], ["C", "2a", 0.2012, 0.0985, 0.4452], ["C", "2a", 0.2526, 0.6765, 0.338], ["C", "2a", 0.2791, 0.4425, 0.282], ["C", "2a", 0.2912, 0.7457, 0.1647], ["C", "2a", 0.3941, 0.9814, 0.4343], ["C", "2a", 0.4199, 0.7721, 0.3808], ["C", "2a", 0.4475, 0.9189, 0.8117], ["C", "2a", 0.4374, 0.7451, 0.0977], ["H", "2a", -0.0003, 0.5128, 0.1666], ["H", "2a", 0.0363, 0.4887, 0.0159], ["H", "2a", 0.0702, 0.2184, 0.6841], ["H", "2a", 0.1052, 0.4718, 0.8499], ["H", "2a", 0.1152, 0.6026, 0.5909], ["H", "2a", 0.1289, 0.3538, 0.2666], ["H", "2a", 0.1808, 0.2632, 0.4866], ["H", "2a", 0.2066, 0.2846, 0.0733], ["H", "2a", 0.2785, 0.9515, 0.1925], ["H", "2a", 0.2893, -0.013, 0.9087], ["H", "2a", 0.3731, 0.2716, 0.3057], ["H", "2a", 0.4301, 0.1795, 0.6278], ["H", "2a", 0.524, 0.0548, 0.4678], ["H", "2a", 0.4838, 0.4435, 0.9146], ["O", "2a", 0.0341, 0.3918, 0.8926], ["O", "2a", 0.3179, 0.6727, 0.034], ["N", "2a", 0.3805, 0.5348, 0.2151], ["N", "2a", 0.4175, 0.0246, 0.8803], ["S", "2a", 0.2953, 0.6837, 0.7658]], "relaxed_in": "r²SCAN+rVV10", "starting_structure": "a measured one from the Crystallography Open Database"}, "ground_state": {"method": "r²SCAN+rVV10", "program": "dft", "energy_above_hull_meV_per_atom": 193, "magnetic_order": "none"}, "notes_on_the_results": {"notes": ["Electrons, whose edge lies at the zone-boundary point k = (0.5, 0, 0): 0.85 mₑ along b, 9.50 along a and 2000 along c, with a harmonic mean of 2.35. Their density-of-states mass, with all bands and valleys, is 3.14 mₑ. At the edge's own wavevector, the next band lies 0.40 eV higher. Among the states within 0.1 eV of the edge, that vertical distance falls to about 0.32 eV.", "Holes, whose edge lies at the zone-boundary point k = (0, 0.5, 0): 4.83 mₑ along a, 37.2 along b and 650 along c, with a harmonic mean of 12.7. Their density-of-states mass, with all bands and valleys, is 13.8 mₑ. Two bands meet at the edge, to within 5 meV."], "on_the_method": {"known_error": "We have no test on crystals of molecules or on bands as narrow as its holes', whose masses depend strongly on the functional, and whose real carriers often hop as small polarons."}}, "run_times": {"this_property": ["r²SCAN+rVV10 single point with band energies, 6 runs (62 atoms, 18 k-points): from 10 s (bands at 1 k-point) to 2.2 min (bands at 320 k-points) on 16 vCPUs (Intel Xeon), summing to 8.5 min.", "BoltzTraP2, band interpolation and Boltzmann transport (62 atoms, 9 bands, 390 irreducible k-points): 3 s on 4 vCPUs (AMD EPYC).", "Together these used 2.3 vCPU-hours."]}}